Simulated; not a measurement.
{"property": "core-level binding energies and their shifts (XPS)", "surface": "hydroxylated wurtzite ZnO(0001), with 5.6 bridging OH per nm²", "species": "What this step leaves on the surface.", "step": "First ligand exchange, on hydroxylated wurtzite ZnO(0001), with 5.6 bridging OH per nm²: GaEt₃ binds at O–H and loses Et as C₂H₆", "equation": "O–H* + GaEt₃ → O–GaEt₂* + C₂H₆", "notation": "A star marks what is bound to the surface. Et is ethyl.", "molecules": ["GaEt₃, triethylgallium (TEGa)", "C₂H₆, ethane"], "structure_from": "r²SCAN+rVV10 in our DFT code relaxed it, after a search with a learned potential. In that functional the step's energy is -2.44 eV, where a negative one is downhill. That doesn't show that the step occurs, and the product may have lower forms.", "series": ["Core levels after a step on several surfaces: GaEt₃ binds at X–H and loses Et as C₂H₆, changing the surface", "Core levels after a step on hydroxylated wurtzite ZnO(0001), with 5.6 bridging OH per nm²: MEt₃ binds at O–H and loses Et as C₂H₆, changing the central atom M", "Core levels after a step on hydroxylated wurtzite ZnO(0001), with 5.6 bridging OH per nm²: GaL₃ binds at O–H and loses L as HL, changing the ligand L", "Core levels after a step on hydroxylated wurtzite ZnO(0001), with 5.6 bridging OH per nm²: GaEt₃ loses one Et after another, the first as it arrives from the gas, changing the number of ligands already lost"], "slab": "The slab was cut from the bulk crystal, with 4 bilayers, of which the lowest 2 are held. It has one OH for every two top Zn, at places that were sought with the learned potential PET-MAD and ranked in r²SCAN+rVV10. Its back has H on half of the O, which fills its bands. Here its cell has 54 O, 48 Zn, 21 H, Ga and 4 C in all, on 1.08 nm², which makes 0.92 of the added species per nm². The slab is undoped, so the field of the crystal's spontaneous polarisation isn't screened by carriers.", "definition": "A binding energy is the energy that takes one electron out of that atom's core shell, with the other electrons relaxed and the nuclei held, as in the main line of an X-ray photoelectron spectrum (XPS). It counts from the clean face's vacuum level, with the substrate's own lines held where they are on the clean face, as spectra are aligned in practice. A measured spectrum counts from the sample's Fermi level, and so lies several eV lower, so it's the distances between the lines here, the substrate's included, that compare with one. A shift is this line less the other, so that a positive one is a higher binding energy. Its initial-state part is the change in the depth of the shell's Kohn–Sham level without a hole, and its final-state part is the rest, which is negative where the hole is better screened. Satellites, multiplets and vibrations are left out.", "method": "Plane-wave PAW DFT in VASP 6.6.1, in r²SCAN, HSE06 and PBEsol, all on that one structure, with a cutoff of 450 eV, real-space projectors, Gaussian smearing of 0.05 eV, the Γ point, and the Coulomb kernel cut off across the vacuum. The PAW files are O, Zn, H, Ga_d and C. Each energy is the difference of two self-consistent total energies, with and without the hole (ΔSCF). The hole is spherical and has no spin, and the rest of the core is frozen. The runs have no spin. The electron leaves the slab. Our own classical correction turns the thin slab, with a hole in every cell, into a thick solid with one hole. It treats the hole as a charge in a layered dielectric (after Komsa and Pasquarello, Phys. Rev. Lett. 110, 095505, 2013), whose permittivity is the slab's own answer to a field in r²SCAN. With a hole the bands' fillings are held, with few or no empty bands, so VASP's warnings of too few bands and of their order are expected. The energy is minimised until a step gains under 3 meV, or for at most 16 steps (twice, if those still gain over 30), in PBEsol from the ground state's orbitals, and then in each other functional from the last one's. That aims at the state which grows out of the ground state, though where the hole pulls an empty level down, electrons can drift into it. Charges are Bader's, from critic2, and count the hole's own. They're only a rough guide to a shift, since a hole makes its atom's basin swell, and the border between two atoms of one element moves easily. So a species' gain of Bader electrons overstates what the hole draws from the slab, most of all where its atom is bonded to the surface. A bond here is a distance within about 0.4 Å of the sum of two covalent radii.", "scale": "The calculation gives only differences, so each functional is made to match one measured line of each element, which no shift depends on: Ga 2p3/2 at 1116.4 eV from the Fermi level in gallium (as given by the X-Ray Data Booklet), with HSE06 made to match r²SCAN on GaMe3 gas instead; C 1s at 290.84 eV in CH4 gas (as given by Wang and Chong, 2025); O 1s at 539.9 eV in H2O gas (as given by Ozaki et al., 2016); Zn 2p3/2 at 1021.8 eV from the Fermi level in zinc (as given by the X-Ray Data Booklet), with HSE06 made to match r²SCAN on ZnMe2 gas instead. ", "known_errors": "Our lab check was on OH, water and small molecules on oxides, half of them on TiO₂. r²SCAN missed 14 measured shifts between two lines of one element in one sample by 0.30 eV on average, or 11% of their mean size (HSE06 by 0.31 eV and PBEsol by 0.29 eV), and by 1.1 at most, and had the right sign in 14 of the 14 of 0.2 eV or more. It missed 4 distances between lines of unlike elements by 0.34 eV on average, or 0.16% (HSE06 by 0.26 eV and PBEsol by 0.53 eV), and by 0.5 at most. That met our own marks. It had no case like this one, with such a species on this sort of substrate, so these values' errors may be larger. The scale of Ga and Zn is set in a metallic crystal, and carries over to other materials less well. On such scales r²SCAN's binding energies of gases were off from measurements by -0.1 to +0.1 eV for Sn, -1.2 to -0.3 eV for Ti, -1.1 to -0.3 eV for Cr, +0.3 to +0.4 eV for Fe and +0.2 to +0.9 eV for Co (at most 0.3%), and no other element was tested. A distance between such a line and another element's has that error too, and shifts between like compounds should be surer. On the molecules by which we chose the PAW files, r²SCAN's shifts differed on average from those of all-electron PySCF, whose whole core relaxes, by 0.04 eV for Ga (2%; 4 molecules; 0.29 eV in the final-state part alone), 0.05 eV for C (1%; 10 molecules; 0.03 eV in the final-state part alone), 0.03 eV for O (2%; 8 molecules; 0.05 eV in the final-state part alone) and 0.14 eV for Zn (6%; 3 molecules; 0.29 eV in the final-state part alone). In tests on a few insulators and semiconductors, a line moved by 0.03 eV on average and 0.16 at most with the holes twice as far apart, at the same coverage (21 holes, in PBEsol); by 0.03 eV on average and 0.10 at most with a thicker slab (9 holes, in PBEsol); by 0.01 eV on average and 0.08 at most with a finer k-mesh (15 holes, in PBEsol); by 0.03 eV on average and 0.13 at most with a cutoff of 600 eV and exact projectors (9 holes, in r²SCAN). Between our thin slabs of one compound, the distance of the substrate's own lines from each other varies by up to about 0.4 eV (0.7 in SrTiO₃). No shift of a surface species from a free molecule was checked against measurements, and such a one also has the error of the face's vacuum level. The lines are for this coverage, and include the field of the species in the other cells. In three PBEsol tests outside metals, a quarter of the coverage moved a line by 0.14 to 0.37 eV, or 14 to 27% of the species' change to the vacuum level. A line also depends on its structure: bonds 0.02 Å shorter moved one molecule's Hf 4f by 0.22 eV.", "substrate": {"about": "Its own lines are of a hole on one atom near the clean slab's middle, which is only 5 Å under its outermost atoms, moved by their initial-state shifts to the mean of that element's atoms there.", "doubt": "This polar slab has a field of its own, which tilted the inner levels by about 0.14 eV a bilayer in a PBEsol test of one ending. That lowers the top's lines against the substrate's own by roughly 0.2 eV, which isn't taken out, and can be most of a shift.", "binding_energy_eV": {"Zn 2p3/2": {"r²SCAN": 1024.07, "HSE06": 1024.06, "PBEsol": 1024.09}, "O 1s": {"r²SCAN": 533.28, "HSE06": 533.11, "PBEsol": 533.52}}, "standard_deviation_of_those_atoms'_levels_in_r²SCAN_eV": {"Zn": 0.13, "O": 0.07}, "electronic_permittivity_in_the_slab's_middle_in_r²SCAN": 4.6, "change_of_the_vacuum_level_from_the_clean_face's_in_r²SCAN_eV": 1.05}, "lines": [{"line": "Ga 2p3/2", "atom": "Ga1", "which_is": "Ga in C4H10Ga, bonded to 2 C, and to 2 O of the surface", "atoms_like_it_with_itself": 1, "bond_lengths_ang": {"C": [1.98, 1.99], "surface O": [1.89, 1.97]}, "height_over_the_clean_face's_outermost_heavy_atom_ang": 1.4, "binding_energy_eV": {"r²SCAN": 1119.6, "HSE06": 1119.62, "PBEsol": 1119.5}, "shifts": [{"from": "free GaEt3's Ga bonded to 3 C", "eV": {"r²SCAN": -3.16, "HSE06": -3.15, "PBEsol": -3.16}, "initial-state_part_in_r²SCAN_eV": -2.19, "final-state_part_in_r²SCAN_eV": -0.97}], "in_r²SCAN": {"bader_charge_without_and_with_the_hole_e": [1.49, 1.79], "species'_gain_of_bader_electrons_with_the_hole": 0.28, "correction_for_the_hole's_images_already_included_eV": 3.26}}, {"line": "C 1s", "atom": "C2", "which_is": "C in C4H10Ga, bonded to 2 H, C and Ga", "atoms_like_it_with_itself": 2, "bond_lengths_ang": {"H": [1.09, 1.09], "C": [1.53], "Ga": [1.98]}, "height_over_the_clean_face's_outermost_heavy_atom_ang": 2.6, "binding_energy_eV": {"r²SCAN": 287.06, "HSE06": 287.1, "PBEsol": 287.16}, "shifts": [{"from": "free GaEt3's C bonded to 2 H, C and Ga", "eV": {"r²SCAN": -2.42, "HSE06": -2.41, "PBEsol": -2.45}, "initial-state_part_in_r²SCAN_eV": -1.41, "final-state_part_in_r²SCAN_eV": -1.01}], "in_r²SCAN": {"bader_charge_without_and_with_the_hole_e": [-0.3, -1.16], "species'_gain_of_bader_electrons_with_the_hole": 0.16, "range_of_the_like_atoms'_initial-state_shifts_from_this_one_eV": [0.0, 0.08], "correction_for_the_hole's_images_already_included_eV": 3.46}}, {"line": "C 1s", "atom": "C3", "which_is": "C in C4H10Ga, bonded to 3 H and C", "atoms_like_it_with_itself": 2, "bond_lengths_ang": {"H": [1.1, 1.1, 1.1], "C": [1.53]}, "height_over_the_clean_face's_outermost_heavy_atom_ang": 1.8, "binding_energy_eV": {"r²SCAN": 288.05, "HSE06": 288.1, "PBEsol": 288.0}, "shifts": [{"from": "free GaEt3's C bonded to 3 H and C", "eV": {"r²SCAN": -2.27, "HSE06": -2.23, "PBEsol": -2.35}, "initial-state_part_in_r²SCAN_eV": -0.98, "final-state_part_in_r²SCAN_eV": -1.29}], "in_r²SCAN": {"bader_charge_without_and_with_the_hole_e": [0.05, -1.07], "species'_gain_of_bader_electrons_with_the_hole": 0.11, "range_of_the_like_atoms'_initial-state_shifts_from_this_one_eV": [0.0, 0.1], "correction_for_the_hole's_images_already_included_eV": 3.34}}, {"line": "O 1s", "atom": "O4", "which_is": "surface O bonded to H and Zn, and to Ga of the species", "atoms_like_it_with_itself": 1, "bond_lengths_ang": {"H": [0.97], "Zn": [1.98], "species Ga": [1.97]}, "hydrogen_bonds": ["donated to O, 2.16 Å from the H"], "height_over_the_clean_face's_outermost_heavy_atom_ang": 0.5, "binding_energy_eV": {"r²SCAN": 534.41, "HSE06": 534.33, "PBEsol": 534.43}, "shifts": [{"from": "the substrate's own line", "eV": {"r²SCAN": 1.13, "HSE06": 1.22, "PBEsol": 0.91}, "initial-state_part_in_r²SCAN_eV": 0.07, "final-state_part_in_r²SCAN_eV": 1.06}], "in_r²SCAN": {"bader_charge_without_and_with_the_hole_e": [-1.33, -0.87], "correction_for_the_hole's_images_already_included_eV": 3.1}}, {"line": "Zn 2p3/2", "atom": "Zn5", "which_is": "surface Zn bonded to 4 O", "atoms_like_it_with_itself": 3, "bond_lengths_ang": {"O": [1.96, 2.01, 2.02, 2.06]}, "height_over_the_clean_face's_outermost_heavy_atom_ang": -1.2, "binding_energy_eV": {"r²SCAN": 1024.64, "HSE06": 1024.72, "PBEsol": 1024.57}, "shifts": [{"from": "the substrate's own line", "eV": {"r²SCAN": 0.57, "HSE06": 0.66, "PBEsol": 0.48}, "initial-state_part_in_r²SCAN_eV": 0.36, "final-state_part_in_r²SCAN_eV": 0.21}], "in_r²SCAN": {"bader_charge_without_and_with_the_hole_e": [1.29, 1.85], "range_of_the_like_atoms'_initial-state_shifts_from_this_one_eV": [-0.22, 0.11], "correction_for_the_hole's_images_already_included_eV": 2.89}}, {"line": "O 1s", "atom": "O6", "which_is": "surface O bonded to 3 Zn, and to Ga of the species", "atoms_like_it_with_itself": 1, "bond_lengths_ang": {"Zn": [2.03, 2.03, 2.25], "species Ga": [1.89]}, "height_over_the_clean_face's_outermost_heavy_atom_ang": 0.0, "binding_energy_eV": {"r²SCAN": 532.54, "HSE06": 532.41, "PBEsol": 532.79}, "shifts": [{"from": "the substrate's own line", "eV": {"r²SCAN": -0.73, "HSE06": -0.71, "PBEsol": -0.74}, "initial-state_part_in_r²SCAN_eV": -0.75, "final-state_part_in_r²SCAN_eV": 0.02}], "in_r²SCAN": {"bader_charge_without_and_with_the_hole_e": [-1.27, -0.81], "correction_for_the_hole's_images_already_included_eV": 3.05}}, {"line": "O 1s", "atom": "O7", "which_is": "surface O bonded to H and 2 Zn", "atoms_like_it_with_itself": 1, "bond_lengths_ang": {"H": [0.96], "Zn": [2.06, 2.08]}, "hydrogen_bonds": ["accepted from O, 2.16 Å from the H"], "height_over_the_clean_face's_outermost_heavy_atom_ang": 0.2, "binding_energy_eV": {"r²SCAN": 534.45, "HSE06": 534.39, "PBEsol": 534.51}, "shifts": [{"from": "the substrate's own line", "eV": {"r²SCAN": 1.17, "HSE06": 1.27, "PBEsol": 0.99}, "initial-state_part_in_r²SCAN_eV": 0.16, "final-state_part_in_r²SCAN_eV": 1.01}], "in_r²SCAN": {"bader_charge_without_and_with_the_hole_e": [-1.27, -0.8], "correction_for_the_hole's_images_already_included_eV": 3.01}}], "agreement_of_the_functionals": {"shifts_whose_sign_they_agree_on": 7, "shifts_whose_sign_they_disagree_on": 0, "their_mean_span": "0.14 eV, or 8% of the shifts' mean size"}, "clean_face's_top_atoms'_binding_energies_in_r²SCAN_eV": ["O bonded to H and 3 Zn, 0.0 Å deep: 534.63", "Zn bonded to 5 O, 1.1 Å deep: 1024.53", "Zn bonded to 4 O, 1.4 Å deep: 1024.38", "O bonded to 4 Zn, 1.7 Å deep: 533.29", "O bonded to 4 Zn, 2.1 Å deep: 533.06"], "structure": {"about": "In Å, with z along the outward normal. The atoms with lines are numbered, and the rest of the species and the slab's nearest atoms follow.", "cell_ang": [[11.174, 0.0, 0.0], [-5.587, 9.677, 0.0], [0.0, 0.0, 24.0]], "atoms": ["Ga1 0.00 0.00 0.00", "C2 1.54 -0.42 1.17", "C3 2.80 -0.71 0.36", "O4 -0.36 -1.69 -0.95", "Zn5 1.58 -3.69 -2.66", "O6 0.62 1.03 -1.46", "O7 0.37 -4.54 -1.23", "H 3.68 -0.93 0.98", "H 2.66 -1.58 -0.30", "H 3.07 0.14 -0.28", "H 1.73 0.43 1.85", "H 1.30 -1.27 1.82", "C -1.96 2.21 0.33", "C -1.82 0.69 0.41", "H -1.34 2.71 1.07", "H -1.62 2.59 -0.65", "H -2.99 2.56 0.47", "H -2.50 0.22 -0.32", "H -2.16 0.33 1.39", "H 0.69 -5.15 -0.56", "H -0.09 -2.54 -0.58", "O -0.17 -3.52 -3.51", "Zn -1.09 -1.96 -2.78", "O 2.67 -5.31 -3.13", "O 2.60 -2.00 -3.06", "Zn 1.62 -0.26 -2.67", "Zn -0.90 1.15 -2.79", "Zn -0.98 -5.11 -2.71", "Zn 1.55 2.80 -2.49", "H 0.63 -8.40 -0.49", "O -0.13 -0.47 -3.57", "H 0.45 4.36 -0.46", "O 2.75 1.31 -3.20", "Zn 1.55 -10.12 -2.55", "O -0.17 2.81 -3.50", "Zn -0.98 4.41 -2.78", "O 0.67 -8.38 -1.45", "H 6.03 -1.95 -0.45", "O 0.58 4.40 -1.41", "O 2.76 -8.58 -3.22", "Zn 1.69 -7.01 -2.71", "Zn 4.56 -1.98 -2.74", "O -0.11 -6.72 -3.43"]}, "run_times": ["the ground state of a slab in VASP, in PBEsol and then r²SCAN and then HSE06, with its answer to a field (128 atoms): 2,315 s on 16 vCPUs (AMD EPYC).", "a core hole of a slab in VASP, in PBEsol and then r²SCAN and then HSE06, 7 runs (128 atoms): 1,416 to 2,124 s each on 16 vCPUs (AMD EPYC, Intel Xeon)."]}